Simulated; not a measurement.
{"defect": "interstitial H", "place": "0.8 Å into the Si from interface 1, the upper (001) face of Si under Al₂O₃", "stack": "Al₂O₃ on Si(001)", "series": ["interstitial H in a stack of Al₂O₃ on Si(001), by its depth at interface 1, the upper (001) face of Si under Al₂O₃"], "model": "The clean cell has 255 atoms and is 10.9 × 10.9 Å in the plane. It repeats 17 Å of Si and 15 Å of amorphous Al₂O₃, with no vacuum. The cell is a periodic stack of 17 Å of Si(001), at its own r²SCAN lattice in the plane, and 15 Å of amorphous Al₂O₃, of about 3.2 g/cm³. The channel's two faces have 24 Si–O and 4 Si–H bonds, and 2 Si–Si between their own atoms. The film has just enough oxygen to close every shell. The learned potentials NEP89 and PET-MAD melted the film and cooled it over about 110 ps, with restraints that kept the faces' chosen bonds, the layers and a small dipole, and kept it from crystallising. It was chosen from several such quenches for a clean gap and a weak field in the channel, in r²SCAN. r²SCAN made and undid 12 defects in it, to let it settle, and relaxed its atoms and its period. A real interface has many local structures, and this is only one model. The disorder of so small a cell leaves a built-in field of about 0.7 V/nm in the film, in HSE06, which shifts its levels with depth.", "method": "Plane-wave PAW DFT in our DFT code, with waves that fade out about a cutoff of 510 eV and end at 561, the one k-point (¼, ¼, ¼) and 0.01 eV of Gaussian smearing. The meta-GGA r²SCAN and the screened hybrid HSE06 each relaxed all the atoms, at a fixed lattice. The learned potential PET-MAD, which knows no charge, relaxed 70 starts near this site and proposed 32 forms. Rough neutral single points, and then the relaxed states' orbitals, suggested which charges could be stable with the Fermi level between about -1.6 and 2.7 eV on HSE06's scale below. No charge past ±4 was tried, nor past ±2 in a cell that differs from the clean one only by an O atom or an added H. r²SCAN relaxed the likeliest forms, and some that were built by rule, with the charge +1, 0 or −1. In each charge that it held, it also relaxed any new form among the lowest two that another learned potential found from those forms and 32 or more distortions. That search had two rounds, whose starts and forms are counted together, repeats included. The second had more and other distortions, and handed up to twice as many forms to r²SCAN. HSE06 relaxed the lowest of them and further starts, with the charge +1, 0 or −1. Each charge's lowest state was then solved again, in every functional, with a free spin and a search for lower electronic states. A charge counts only if it stays at the defect. Its periodic images are removed by this study's own solution of Komsa and Pasquarello's model, with a Gaussian charge and a fitted dipole between layers of calculated permittivity, lined up at the far atoms. As a check, HSE06 relaxed each state again in a cell of twice the area, without that search. A layer's band edges are calculated apart, in the same functional on a k-mesh, and lined up by the potential at its inner atoms. They are the bulk material's, and lack a thin layer's confinement, though a monolayer's are those of the lone sheet. A crystal's have r²SCAN's shift from spin–orbit coupling, which nothing else has, and a glass's lie in the tails of its bands. No energy has vibrations or temperature.", "known_errors": "Against 10 measured levels of dangling bonds at Si and SiC under SiO₂, HSE06 was 0.58 eV off on average (28% of the gap). That failed our check, as it did no better between like cases than predicting no change. On Si its +1/0 levels were on average 0.31 eV too low (28%), and its 0/−1 levels 0.13 eV too high (12%). On SiC those of a C adatom over a second-layer C, which may not be the measured centre, were 2.01 eV too high (62%). Against 46 measured levels of main-group defects in bulk crystals, placed in the middle of such stacks' channels, HSE06 gave a value for 43, and was 0.13 eV off on average (7% of the gap). That missed our marks, but beat predicting no change between like cases. Against 24 measured levels of transition metals placed likewise, HSE06 was 0.18 eV off on average (13% of the gap). That passed our check. Against 9 measured levels in insulators, which are less surely assigned, HSE06 gave a value for 7, and was 0.54 eV off on average (8% of the insulator's calculated gap), mostly too low. That missed our marks, but beat predicting no change between like cases. Against 36 measured valence offsets at insulators, HSE06 was 0.73 eV off on average (36% of their size), mostly too low. That missed our marks, but beat predicting no change between like cases. HSE06's isotropic hyperfine couplings were a median of 22% from 9 measured ones. That missed our marks, but beat predicting no change between like cases. This stack's HSE06 barrier for holes from Si into amorphous Al₂O₃, as a mean over its interfaces, is 0.44 eV (14%) under the median of 4 laboratories' measurements, which span 0.8 eV. This stack's HSE06 barrier for electrons from the valence edge of Si into amorphous Al₂O₃, as a mean over its interfaces, is 0.74 eV (22%) under the median of 2 laboratories' measurements. A 4×4 k-mesh moved r²SCAN's formation energies of seven defects by up to 0.03 eV (about 1%) in a stack on Si that is 12 Å wide, and a Si vacancy's by 0.18 eV (about 5%) in one of 11 Å. The search for forms had one round unless the method says two, and it can miss a lower one, above all in a glass. After one round, a harder search put some charge over 0.1 eV lower in r²SCAN in 18 of 70 random defects, by 0.55 eV on average (19% of those formation energies) and up to 1.3. After two, a third round did so in 8 of 50 others, by 0.47 eV on average (23% of those formation energies) and up to 1.0. A state with fewer than two unpaired electrons had our DFT code's light search for lower electronic states, and its standard one lowered none of 180 such states. In 139 defects, VASP's r²SCAN levels on the same structures differed by 0.02 eV on average (0.8% of the first layer's HSE06 gap).", "notes": ["In HSE06's charge −1 the defect's rebonding has left Si83 short of a bond, about 4 Å away and 3.1 Å into the Si from interface 1, the upper (001) face of Si under Al₂O₃. A carrier on such an atom counts as staying at the defect, but the place given and the model of the images don't follow it there. ", "In charge +1 it lies 1.5 Å into the amorphous Al₂O₃ from interface 1, the upper (001) face of Si under Al₂O₃.", "At a level outside the gap of Si, one of the two charges would in time give its carrier to those bands. It stays at the defect here, since this thin cell's gap is wider or its own atoms hold it."], "conventions": "Edges, levels and orbitals count from each functional's own valence edge of Si, where that layer comes nearest to the defect. A formation energy has the Fermi level there, and exchanges atoms with H₂ molecules. Atoms keep their numbers in the clean stack. The near atoms' places count from the defect's centre, with z across the layers. Each is at its periodic image nearest that, so a bond may cross the cell's edge. An IAO charge is an atom's charge in our DFT code's intrinsic atomic orbitals. A distortion includes any shift of whole layers against each other, which so small a cell can exaggerate.", "band_edges_eV": {"HSE06": {"Si": {"valence": 0.0, "conduction": 1.13}, "amorphous Al₂O₃": {"valence": -2.19, "conduction": 3.25}}, "HISS": {"Si": {"valence": 0.0, "conduction": 1.41}, "amorphous Al₂O₃": {"valence": -2.62, "conduction": 3.89}}, "TASK": {"Si": {"valence": 0.0, "conduction": 1.0}, "amorphous Al₂O₃": {"valence": -1.85, "conduction": 4.27}}, "r²SCAN": {"Si": {"valence": 0.0, "conduction": 0.76}, "amorphous Al₂O₃": {"valence": -1.59, "conduction": 2.78}}, "G₀W₀ from HSE06, in the bulk crystal, on HSE06's scale, with no like correction to the defect's levels": {"known_error": "G₀W₀'s edges aren't shown to be better than the hybrids'.", "Si": {"valence": -0.55, "conduction": 0.86}}}, "lowest held charges as the Fermi level rises through the gap of Si": {"HSE06": ["+1"], "HISS": ["+1"], "TASK": ["+1"], "r²SCAN": ["+1"]}, "charge_transition_levels": [{"charges": "+1/0", "eV": {"HSE06": 1.77, "HISS": 1.96, "TASK": 1.61, "r²SCAN": 1.37}, "against Si": {"over the conduction edge": ["HSE06", "HISS", "TASK", "r²SCAN"]}, "in_HSE06": {"both_charges_can_be_the_lowest": false, "mass_weighted_distortion_angstrom_root_u": 10.3, "note": "The two charges differ in their bonds, so the distortion and any relaxation energy include that rebonding, which may have a barrier.", "from the edges of Si, eV": {"over_valence": 1.77, "under_conduction": -0.64}, "from the edges of amorphous Al₂O₃, eV": {"over_valence": 3.95, "under_conduction": 1.48}, "at the fixed atoms of charge 0": {"vertical_level_eV": 0.73, "relaxation_energy_eV": 1.03}, "eV in a cell of twice the area": 1.85}}, {"charges": "+1/−1", "eV": {"HSE06": 1.3, "HISS": 1.55, "TASK": 1.11, "r²SCAN": 0.97}, "against Si": {"over the conduction edge": ["HSE06", "HISS", "TASK", "r²SCAN"]}, "in_HSE06": {"both_charges_can_be_the_lowest": true, "mass_weighted_distortion_angstrom_root_u": 10.0, "note": "The two charges differ in their bonds, so the distortion and any relaxation energy include that rebonding, which may have a barrier.", "from the edges of Si, eV": {"over_valence": 1.3, "under_conduction": -0.17}, "from the edges of amorphous Al₂O₃, eV": {"over_valence": 3.48, "under_conduction": 1.95}, "eV in a cell of twice the area": 1.34}}, {"charges": "0/−1", "eV": {"HSE06": 0.83, "HISS": 1.14, "TASK": 0.61, "r²SCAN": 0.57}, "against Si": {"in the gap": ["HSE06", "HISS", "TASK", "r²SCAN"]}, "in_HSE06": {"both_charges_can_be_the_lowest": false, "mass_weighted_distortion_angstrom_root_u": 7.0, "note": "The two charges differ in their bonds, so the distortion and any relaxation energy include that rebonding, which may have a barrier.", "from the edges of Si, eV": {"over_valence": 0.83, "under_conduction": 0.3}, "from the edges of amorphous Al₂O₃, eV": {"over_valence": 3.02, "under_conduction": 2.42}, "eV in a cell of twice the area": 0.82}}], "U = E(q+1) + E(q−1) − 2E(q), in eV, by q": {"0": {"HSE06": -0.94, "HISS": -0.82, "TASK": -1.0, "r²SCAN": -0.8}}, "agreement_of_the_functionals": {"formation_energies_of_one_sign": "3 of 3"}, "run_times": ["r²SCAN relaxation in our DFT code, 35 runs (255 to 256 atoms): 63 to 1,117 s each on 16 vCPUs (AMD EPYC, AMD EPYC 9755, Intel Xeon, Intel Xeon Platinum 8375C).", "search of the defect's forms with the learned potential PET-MAD, 2 runs (256 atoms): 532 to 818 s each on 16 vCPUs (AMD EPYC).", "r²SCAN single point with a search for lower states in our DFT code, 5 runs (255 to 256 atoms): 96 to 318 s each on 16 vCPUs (AMD EPYC, Intel Xeon).", "r²SCAN rough single points on the proposed forms in our DFT code, 8 runs (256 atoms): 74 to 281 s each on 16 vCPUs (AMD EPYC, AMD EPYC 9755, Intel Xeon, Intel Xeon 6975P-C).", "relaxations with a learned potential, and not DFT, 6 runs (256 atoms): 9 to 19 s each on one shared H100.", "HSE06 relaxation in our DFT code, 6 runs (255 to 256 atoms): 289 to 1,002 s each on 16 vCPUs (AMD EPYC, Intel Xeon, Intel Xeon 6975P-C).", "HSE06 single point with a search for lower states in our DFT code (255 atoms): 433 s on 32 vCPUs (AMD EPYC).", "HSE06 relaxation in our DFT code, 4 runs (256 to 511 atoms): 30 to 69 s each on one H100.", "HSE06 single point with a search for lower states in our DFT code, 4 runs (256 atoms): 33 to 39 s each on one H100.", "HISS single point with a search for lower states in our DFT code, 3 runs (256 atoms): 47 to 48 s each on one H100.", "HISS single point with a search for lower states in our DFT code (255 atoms): 512 s on 32 vCPUs (AMD EPYC).", "TASK single point with a search for lower states in our DFT code, 3 runs (256 atoms): 11 to 13 s each on one H100.", "TASK single point with a search for lower states in our DFT code (255 atoms): 87 s on 16 vCPUs (AMD EPYC).", "r²SCAN relaxation in our DFT code (255 atoms): 12 s on one H100.", "HSE06 relaxation in our DFT code (510 atoms): 31 s on one H200."]}